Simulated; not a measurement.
{"formula": "BaNp2S4", "space_group": "Cmcm", "property": "magnetic ground state among collinear orders", "method": {"name": "r²SCAN+rVV10", "program": "dft", "known_error": "On compounds of Ce, Yb and the actinides in our tests, it told rightly whether a magnet has a net moment or is an antiferromagnet in 29 of 41, and gave moments to 30 of 43 that have no magnetic order."}, "notes": ["The moments are spins alone, and a site's is that within a sphere whose radius is about 0.4 of its atom's shortest bond.", "A label such as S1 counts that element's sites, in the structure's order.", "The values with spin–orbit coupling rest on a further run, with no atom moved and the spins started along c. All the others leave it out. A small change in an actinide's spin doesn't show that the coupling matters little.", "The polarisation is averaged over about 0.1 eV.", "A partly filled 5f shell has several states in r²SCAN, and a calculation can end in one that is up to 0.1 eV per atom above the lowest, with another gap and another ranking of the magnetic orders.", "The moments on neptunium are the spins alone, without the orbital moment, which opposes the spin and is usually as large or larger. The real moments on neptunium, and their order, may be quite different, or they may vanish.", "r²SCAN+rVV10 can give a metal moments that are too large, or that the real one lacks, and can choose the wrong order."], "caution": "Some of these results are doubtful; see the notes after them.", "structure": {"cell": {"a": 4.121, "b": 13.518, "c": 13.643}, "sites": [["Ba", "4c", 0, 0.1122, 0.25], ["Np", "8f", 0, 0.3672, 0.0661], ["S", "4a", 0, 0, 0], ["S", "4c", 0, 0.4442, 0.25], ["S", "8f", 0, 0.2659, 0.6131]], "relaxed_in": "r²SCAN+rVV10", "starting_structure": "a calculated one from the Alexandria database"}, "values": {"magnetic_order": "ferromagnetic", "kind_of_order_is_decided_in_this_method": false, "net_moment_μB_per_formula_unit": 8.0, "magnetisation_T": 0.49, "site_moments_μB": {"Np": 3.59, "S1": -0.04, "S2": -0.03, "S3": -0.03}, "spin_polarisation_at_fermi_level_percent": 100, "whole_band_gap_of_the_insulating_spin_eV": 2.32, "with_spin_orbit": {"sizes_of_spin_moments_μB": {"Np": 3.41}, "net_spin_moment_μB_per_formula_unit": 7.72}, "without_it_on_the_same_k_points": {"sizes_of_spin_moments_μB": {"Np": 3.59}, "net_spin_moment_μB_per_formula_unit": 8.0}, "list_of_orders": [{"order": "parallel spins", "energy_meV_per_magnetic_atom": 0}, {"order": "spins opposed in none of the Np–Np pairs at 4.02 Å, none at 4.12 Å, all at 4.19 Å, none at 5.02 Å and none at 5.76 Å", "energy_meV_per_magnetic_atom": 3.2}, {"order": "spins opposed in none of the Np–Np pairs at 4.02 Å, none at 4.12 Å, all at 4.19 Å, all at 5.02 Å and none at 5.76 Å", "energy_meV_per_magnetic_atom": 5.5}, {"order": "spins opposed in none of the Np–Np pairs at 4.02 Å, all at 4.12 Å, half at 4.19 Å, none at 5.02 Å and all at 5.76 Å", "energy_meV_per_magnetic_atom": 11.4}]}, "ground_state": {"method": "r²SCAN+rVV10", "program": "dft", "energy_above_hull_meV_per_atom": 26}, "notes_on_the_results": {"notes": ["By their coarse meshes of k-points, the list's energies can be several meV off.", "The magnetic order is undecided, since the lowest states are too close to rank with confidence. One of them has opposed spins and no net moment, and the values are for another. The pairs that S bridges at over 140° are Np–S–Np at 5.76 Å (180°).", "This is the lowest state found from 13 collinear starts. The list's distances and energies, per Np, are from rougher runs with fewer k-points, on the structure relaxed from parallel spins. With the full k-points, and relaxed only where that promised a gain, the best other state lies 2.7 meV per Np higher. The list leaves out further states, from +12.1 up.", "It is a half-metal, with its gap in the minority spin. r²SCAN puts the filled 5f levels of neptunium too high and the empty ones too low, which can close a gap, and then makes its magnetic order and spin polarisation unreliable.", "The ground state's bands, in r²SCAN+rVV10, touch or overlap only slightly, and that functional can close a real gap.", "Spin–orbit coupling takes the ground state's density of states at the Fermi level from 0.07 to 0.15 per eV per atom."]}}